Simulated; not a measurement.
{"material": "amorphous SiO₂/largely crystalline HfO₂ with an oxide layer of Cs, at 3.6×10¹⁴ cations/cm²", "family": "thinner and thicker dipole layers between amorphous silica and largely crystalline hafnia", "design": {"dopant": "Cs", "codopant": null, "share": 50, "cations": 4}, "added_cations_1e14_per_cm2": {"Cs": 3.63}, "method": "Learned potentials made this structure. NEP89 quenched the two films, and PET-MAD relaxed them, and then, with every mass set to 25 u, melted the middle of the stack at 5000 K, held it at 3200 K for 4.5 ps, cooled it to 1400 K in 9 ps and then to 100 K, and relaxed it. r²SCAN at 500 eV (PAW, Γ point, dipole correction) then relaxed it for up to 12 steps, towards 0.12 eV/Å. Atoms tagged 0 stayed where the potentials put them, and those tagged 2 moved as one body. The undoped stacks' and crystalline oxides' values were calculated beforehand in the DFT code, with the same PAW files. A threshold shift is the vacuum step of a blank, which is the same stack with a layer of HfO₂, less this stack's. The blank's layer has as many cations as this one. What HSE06 adds to the blank is taken from a blank with eight. No cell was tested for whether bonds still join the silica to the hafnia.", "check_against_measurements": "At this dose the method failed its check. With La, Al and Y, mean shifts from the blank were 0.165 V off, where predicting no shift gives 0.166, though the three came out in the measured order. From the stack with no layer, which wasn't the check's zero, they were 0.05 V off. The measured values were interpolated or scaled from other doses, and the other elements and quantities are unchecked at this one. No measured shift was compared for Cs.", "limits": "There is no silicon channel, gate metal or fixed charge, and the layer was put at the interface by hand. The potentials have no explicit long-range electrostatics. PET-MAD's energies favour large dipoles more than r²SCAN's do, so it probably exaggerates differences between layers. The slab's free faces can set its gap. The melt's height is fixed by an assumed volume for each oxide, which the added thickness mostly repeats.", "note": "This is one small glass. Its step scatters from glass to glass by 0.6 to 1.2 V, depending on the layer, so only the mean of many is a prediction. A state's shares are as the DFT code divides it among the atoms, and another division would give other shares.", "zero_of_the_shifts": "The blank only adds HfO₂ to HfO₂, which should shift nothing, yet its vacuum step lies 0.21 ± 0.05 V from that of the stack with no layer, for an unknown cause. So the zero of these shifts is unsure by about that much, and those from the blank were mostly more negative than the measured ones.", "threshold_shift_of_all_cells_V": {"mean": -1.535, "standard_error": 0.116, "cells": 126, "mean_from_the_stack_with_no_layer": -1.317}, "r2SCAN": {"vacuum_step_hafnia_less_silica_eV": -0.939, "slab_gap_eV": 4.018, "highest_filled_state_shares": {"O": 0.92, "Si": 0.0, "Hf": 0.06, "Cs": 0.03}, "lowest_empty_state_shares": {"O": 0.43, "Si": 0.0, "Hf": 0.56, "Cs": 0.0}, "threshold_shift_V": -0.181, "largest_force_left_eV_per_angstrom": 0.112, "dopants": {"Cs": {"effective_coordination_number": 5.95, "oxygen_bond_angstrom": 3.126, "share_of_its_oxygens_on_Si": 0.43, "share_of_its_oxygens_on_Hf": 0.62}}, "Si_O_Si_bridges": 48, "oxygens_on_one_Si": 1, "O_O_bonds": 0}, "HSE06_on_that_structure": {"vacuum_step_hafnia_less_silica_eV": -1.081, "slab_gap_eV": 4.993}, "structure_from_the_learned_potentials": {"cell_angstrom": [10.5, 10.5, 29.0], "elements": "O O O O Si O O Si O O O Si O O Si O O Si O O O O O O O O O O Si O Si O Si O O Si O Si O O O O Si O Si O O Si O O Si Si Si O O Si O O O O O Si Si O Si Si O Si Si Si O O O O O O O O O O O Hf Hf O Hf Hf O O O O O O O O O O O O O Hf O Hf O Hf O O O Hf O O O O Hf O O O O O Hf O Hf O Hf Hf Hf Hf Hf Hf Hf Hf O O O Hf Hf O O Hf O O O Hf O Hf Cs O Cs O Cs Cs", "tags": "101111010100111100110011010010011000100010010101010101110000000101001001112111112221212111222121222222121211122211112212112111112122122222221112111111", "positions_angstrom": [[1.181, 1.948, 10.136], [8.316, 8.392, 5.678], [4.693, 4.071, 11.969], [1.302, 0.377, 12.265], [1.277, 1.935, 11.75], [8.722, 4.75, 12.481], [6.318, 6.711, 5.5], [4.236, 2.499, 11.712], [1.421, 1.264, 5.754], [6.429, 0.54, 10.777], [6.534, 1.057, 6.178], [5.37, 5.598, 6.191], [4.363, 9.49, 10.546], [4.396, 5.087, 9.738], [8.531, 8.895, 11.734], [10.489, 2.718, 12.354], [9.181, 1.003, 5.82], [1.27, 0.757, 9.051], [7.825, 10.063, 12.545], [7.878, 2.235, 12.149], [0.269, 9.429, 5.954], [5.67, 9.144, 5.986], [8.133, 7.426, 12.397], [3.244, 7.425, 9.345], [2.613, 5.385, 7.794], [6.64, 5.641, 11.161], [7.86, 4.992, 8.356], [8.038, 2.604, 7.536], [5.048, 5.43, 11.165], [3.978, 0.631, 5.954], [2.709, 4.539, 6.41], [9.119, 6.18, 10.304], [3.602, 8.086, 10.781], [3.137, 3.019, 6.708], [5.168, 0.045, 8.252], [8.206, 8.943, 8.579], [1.161, 9.857, 9.851], [0.126, 0.5, 6.337], [1.202, 4.577, 5.818], [2.591, 0.856, 8.124], [2.675, 2.573, 12.261], [9.595, 8.329, 8.0], [6.825, 8.054, 6.261], [4.418, 6.905, 11.621], [2.78, 1.459, 6.623], [4.207, 1.727, 10.248], [8.992, 4.563, 6.016], [8.147, 6.007, 11.605], [10.44, 6.802, 6.026], [5.202, 1.625, 12.632], [10.389, 5.257, 6.499], [1.084, 9.487, 11.424], [3.793, 6.082, 8.635], [10.158, 8.922, 11.891], [9.263, 3.624, 10.187], [6.808, 0.974, 12.478], [3.939, 5.173, 5.523], [8.042, 10.459, 8.013], [7.034, 8.044, 7.89], [0.086, 0.824, 7.949], [4.993, 6.322, 7.592], [9.786, 8.22, 6.384], [7.77, 4.099, 7.006], [8.145, 8.869, 10.169], [9.235, 4.966, 9.225], [5.094, 0.343, 9.897], [6.305, 4.276, 6.348], [5.329, 0.082, 6.629], [9.039, 3.276, 11.782], [7.97, 1.132, 6.901], [10.423, 5.112, 8.133], [2.278, 8.419, 11.683], [8.844, 4.998, 18.055], [4.489, 3.578, 19.813], [5.843, 7.025, 23.446], [1.742, 6.787, 19.35], [6.58, 6.728, 18.56], [7.12, 3.634, 19.382], [10.125, 1.611, 17.853], [4.41, 7.037, 19.919], [8.606, 1.774, 21.684], [1.886, 8.771, 23.072], [4.472, 0.022, 21.973], [4.848, 0.146, 19.782], [9.719, 3.524, 21.973], [7.68, 5.589, 19.592], [5.884, 5.268, 21.49], [3.574, 5.805, 17.402], [2.563, 8.909, 17.922], [2.128, 7.697, 15.211], [8.285, 7.02, 23.499], [3.033, 0.021, 23.497], [3.356, 5.272, 21.685], [1.858, 3.96, 19.168], [0.592, 7.024, 23.444], [5.138, 1.574, 17.445], [5.843, 3.521, 23.448], [0.635, 8.77, 21.488], [3.033, 3.521, 23.5], [1.885, 5.271, 23.072], [8.284, 0.021, 23.497], [7.138, 8.77, 23.074], [9.938, 3.45, 19.795], [1.886, 1.769, 23.073], [9.449, 6.709, 19.896], [0.634, 5.272, 21.486], [10.146, 10.49, 19.893], [8.63, 2.954, 18.089], [0.679, 5.715, 17.119], [3.356, 1.773, 21.684], [8.608, 8.771, 21.683], [8.605, 5.272, 21.682], [8.915, 10.12, 18.279], [7.533, 1.263, 18.564], [2.181, 0.17, 19.706], [8.189, 10.186, 16.399], [8.284, 3.523, 23.5], [5.884, 1.763, 21.491], [2.097, 7.116, 16.982], [0.633, 1.763, 21.488], [3.607, 0.138, 18.125], [7.59, 9.113, 19.212], [7.136, 1.77, 23.075], [5.766, 8.491, 19.122], [1.142, 8.935, 19.449], [3.442, 5.327, 19.29], [1.08, 1.907, 19.24], [0.269, 5.333, 19.039], [4.47, 3.523, 21.977], [5.806, 2.038, 19.35], [3.033, 7.021, 23.498], [5.884, 8.769, 21.49], [2.323, 1.587, 17.635], [9.722, 0.022, 21.971], [7.136, 5.271, 23.075], [3.356, 8.772, 21.683], [0.593, 3.523, 23.442], [4.471, 7.023, 21.974], [5.843, 0.023, 23.446], [0.592, 0.022, 23.444], [5.128, 9.334, 17.45], [6.826, 1.067, 16.146], [7.82, 2.731, 16.282], [9.722, 7.022, 21.971], [4.685, 8.586, 14.334], [10.423, 8.781, 17.886], [2.757, 3.626, 15.571], [6.709, 0.878, 14.213], [0.501, 10.35, 15.244], [8.8, 6.697, 15.685]]}, "structure_after_r2SCAN": {"cell_angstrom": [10.5, 10.5, 29.0], "elements": "O O O O Si O O Si O O O Si O O Si O O Si O O O O O O O O O O Si O Si O Si O O Si O Si O O O O Si O Si O O Si O O Si Si Si O O Si O O O O O Si Si O Si Si O Si Si Si O O O O O O O O O O O Hf Hf O Hf Hf O O O O O O O O O O O O O Hf O Hf O Hf O O O Hf O O O O Hf O O O O O Hf O Hf O Hf Hf Hf Hf Hf Hf Hf Hf O O O Hf Hf O O Hf O O O Hf O Hf Cs O Cs O Cs Cs", "tags": "101111010100111100110011010010011000100010010101010101110000000101001001112111112221212111222121222222121211122211112212112111112122122222221112111111", "positions_angstrom": [[1.234, 1.955, 10.124], [8.316, 8.392, 5.678], [4.734, 4.018, 11.945], [1.253, 0.362, 12.206], [1.338, 1.925, 11.738], [8.784, 4.742, 12.465], [6.318, 6.711, 5.5], [4.324, 2.427, 11.725], [1.421, 1.264, 5.754], [6.516, 0.554, 10.729], [6.534, 1.057, 6.178], [5.37, 5.598, 6.191], [4.461, 9.447, 10.558], [4.414, 5.068, 9.719], [8.584, 8.844, 11.698], [10.608, 2.786, 12.327], [9.181, 1.003, 5.82], [1.27, 0.757, 9.051], [7.848, 10.002, 12.487], [8.01, 2.219, 11.996], [0.269, 9.429, 5.954], [5.67, 9.144, 5.986], [8.168, 7.393, 12.383], [3.282, 7.419, 9.371], [2.613, 5.385, 7.794], [6.663, 5.591, 11.177], [7.86, 4.992, 8.356], [8.038, 2.604, 7.536], [5.066, 5.396, 11.149], [3.978, 0.631, 5.954], [2.709, 4.539, 6.41], [9.115, 6.186, 10.287], [3.662, 8.066, 10.818], [3.137, 3.019, 6.708], [5.168, 0.045, 8.252], [8.206, 8.943, 8.579], [1.159, 9.844, 9.817], [0.126, 0.5, 6.337], [1.202, 4.577, 5.818], [2.591, 0.856, 8.124], [2.771, 2.446, 12.288], [9.595, 8.329, 8.0], [6.825, 8.054, 6.261], [4.456, 6.857, 11.626], [2.78, 1.459, 6.623], [4.266, 1.672, 10.267], [8.992, 4.563, 6.016], [8.172, 5.974, 11.596], [10.44, 6.802, 6.026], [5.342, 1.6, 12.654], [10.389, 5.257, 6.499], [1.108, 9.46, 11.386], [3.793, 6.082, 8.635], [10.203, 8.833, 11.84], [9.344, 3.638, 10.161], [6.966, 0.993, 12.422], [3.939, 5.173, 5.523], [8.042, 10.459, 8.013], [7.034, 8.044, 7.89], [0.086, 0.824, 7.949], [4.993, 6.322, 7.592], [9.786, 8.22, 6.384], [7.77, 4.099, 7.006], [8.154, 8.835, 10.155], [9.235, 4.966, 9.225], [5.161, 0.306, 9.902], [6.305, 4.276, 6.348], [5.329, 0.082, 6.629], [9.155, 3.294, 11.755], [7.97, 1.132, 6.901], [10.423, 5.112, 8.133], [2.313, 8.422, 11.661], [10.202, 5.326, 17.547], [5.898, 3.995, 19.347], [7.267, 7.402, 22.962], [3.115, 7.162, 18.888], [7.988, 7.137, 18.055], [8.515, 3.997, 18.876], [11.451, 1.966, 17.341], [5.845, 7.428, 19.432], [10.029, 2.15, 21.2], [3.309, 9.147, 22.589], [5.896, 0.398, 21.489], [6.275, 0.476, 19.341], [11.143, 3.9, 21.489], [9.063, 5.961, 19.083], [7.307, 5.645, 21.006], [4.924, 6.256, 16.933], [4.111, 9.261, 17.508], [3.386, 8.14, 14.797], [9.708, 7.396, 23.015], [4.457, 0.398, 23.013], [4.78, 5.648, 21.201], [3.253, 4.333, 18.686], [2.016, 7.4, 22.961], [6.4, 2.054, 17.125], [7.267, 3.898, 22.964], [2.059, 9.146, 21.004], [4.457, 3.898, 23.016], [3.308, 5.648, 22.588], [9.708, 0.397, 23.013], [8.561, 9.147, 22.59], [11.322, 3.787, 19.299], [3.309, 2.146, 22.589], [10.829, 7.058, 19.4], [2.057, 5.648, 21.002], [11.582, 10.865, 19.387], [9.92, 3.284, 17.492], [2.012, 6.084, 16.664], [4.78, 2.149, 21.2], [10.031, 9.147, 21.2], [10.028, 5.649, 21.199], [10.359, 10.483, 17.745], [8.897, 1.557, 18.13], [3.606, 0.576, 19.276], [9.55, 10.471, 15.912], [9.708, 3.899, 23.016], [7.307, 2.14, 21.007], [3.369, 7.522, 16.548], [2.057, 2.139, 21.005], [4.988, 0.565, 17.721], [9.067, 9.444, 18.723], [8.56, 2.146, 22.591], [7.223, 8.93, 18.679], [2.608, 9.324, 19.0], [4.824, 5.737, 18.819], [2.404, 2.29, 18.768], [1.638, 5.664, 18.563], [5.894, 3.899, 21.493], [7.22, 2.444, 18.933], [4.457, 7.398, 23.014], [7.308, 9.146, 21.006], [3.643, 1.927, 17.173], [11.146, 0.399, 21.487], [8.56, 5.648, 22.591], [4.78, 9.148, 21.199], [2.017, 3.9, 22.958], [5.895, 7.4, 21.49], [7.267, 0.399, 22.962], [2.016, 0.398, 22.961], [6.745, 9.949, 16.964], [7.941, 1.152, 15.909], [8.917, 2.918, 15.852], [11.145, 7.399, 21.487], [6.203, 8.323, 14.515], [11.94, 9.149, 17.39], [4.829, 3.816, 15.254], [7.125, 1.041, 14.139], [2.271, 10.881, 14.95], [10.206, 7.239, 15.271]]}, "run_times": ["melt and quench of 2 cells with the learned potential PET-MAD, 64 runs (150 atoms): 2,106 to 4,467 s each on 4 vCPUs (AMD EPYC, Intel Xeon).", "r²SCAN relaxation, 127 runs (150 atoms): 109 to 1,030 s each on 16 vCPUs (AMD EPYC, Intel Xeon).", "HSE06 single point, 4 runs (150 atoms): 405 to 669 s each on 16 vCPUs (AMD EPYC, Intel Xeon)."]}